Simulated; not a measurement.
{"formula": "Sc6TeSe3", "space_group": "P2_1/m", "property": "band gap", "method": {"name": "HSE06, without phonons or spin–orbit coupling", "program": "dft", "known_error": "In our tests HSE06 left no gap in two magnets that are measured to have one of about 1 eV or more."}, "notes": ["The calculation keeps the crystal's symmetry, so it could miss a gap that needs orbitals or charges to order, or atoms to pair.", "The remaining notes are on the crystal's structure and ground state.", "r²SCAN can give a metal moments that are too large, or that the real one lacks, and can choose the wrong order."], "caution": "The crystal's structure or ground state is in some doubt; see the notes after the results.", "values": {"band_gap_eV": 0.0, "sizes_of_the_largest_moments_within_atomic_spheres_μB": {"Sc": 0.23}}, "structure": {"cell": {"a": 11.432, "b": 3.799, "c": 11.263, "beta": 113.84}, "sites": [["Sc", "2e", 0.0361, 0.25, 0.3901], ["Sc", "2e", 0.1268, 0.25, 0.9498], ["Sc", "2e", 0.3919, 0.25, 0.5234], ["Sc", "2e", 0.5713, 0.25, 0.9125], ["Sc", "2e", 0.7197, 0.25, 0.2734], ["Sc", "2e", 0.7666, 0.25, 0.7533], ["Te", "2e", 0.4415, 0.25, 0.2873], ["Se", "2e", 0.0526, 0.25, 0.1541], ["Se", "2e", 0.3368, 0.25, 0.9076], ["Se", "2e", 0.7864, 0.25, 0.5279]], "relaxed_in": "r²SCAN", "starting_structure": "a calculated one from the Alexandria database"}, "ground_state": {"method": "r²SCAN", "program": "dft", "energy_above_hull_meV_per_atom": 89, "band_gap_eV": 0.0, "band_gap_with_spin_orbit_eV": 0.0, "magnetic_order": "ferromagnetic", "kind_of_order_is_decided_in_this_method": false}, "notes_on_the_results": {"notes": ["Neither spin has a gap at the Fermi level in HSE06.", "The remaining notes are on the crystal's structure and ground state.", "The magnetic order is undecided, since the lowest states are too close to rank with confidence."]}, "run_times": {"this_property": ["HSE06 single point with band energies (20 atoms, 48 k-points, bands at 13 k-points, spin-polarised): 2.5 min on 32 vCPUs (AMD EPYC)."]}}